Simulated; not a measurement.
{"formula": "BaSr2GaO4F", "space_group": "I4/mcm", "property": "refractive index and optical absorption", "method": {"name": "r²SCAN by independent particles, moved to HSE06's gap, without excitons, local fields, phonons or spin–orbit coupling", "program": "dft", "known_error": "In our tests on 54 crystals with direct gaps over 1.2 eV, it missed the refractive index measured below the gap by 3% on average, while Abbe numbers were about a quarter too high, and absorption near the edge was often only half the measured."}, "notes": ["The remaining notes are on the crystal's structure and ground state.", "The gap in r²SCAN is typically 20 to 30% too narrow, by our tests."], "structure": {"cell": {"a": 6.904, "c": 11.424}, "sites": [["Ba", "4a", 0, 0, 0.25], ["Sr", "8h", 0.1676, 0.6676, 0], ["Ga", "4b", 0, 0.5, 0.25], ["O", "16l", 0.1432, 0.6432, 0.3576], ["F", "4c", 0, 0, 0]], "relaxed_in": "r²SCAN", "starting_structure": "a calculated one from the Materials Cloud three-dimensional crystals database, as copied in the data set Massive Atomic Diversity"}, "values": {"refractive_index_at_long_wavelengths": 1.82, "electronic_permittivity": 3.3, "refractive_index_at_589_nm": 1.84, "birefringence_at_long_wavelengths": 0.005, "birefringence_at_589_nm": 0.005, "abbe_number": 48, "onset_of_direct_absorption_at_1_per_μm_eV": 5.88, "onset_above_band_gap_eV": 0.15, "onset_of_direct_absorption_at_10_per_μm_eV": 6.56, "direct_absorption_at_589_nm_per_μm": 0, "efficiency_of_an_ideal_solar_cell_0.5_μm_thick_by_direct_absorption_percent": 0.0}, "ground_state": {"method": "r²SCAN", "program": "dft", "energy_above_hull_meV_per_atom": 0, "magnetic_order": "none"}, "notes_on_the_results": {"notes": ["Every transition is moved up by 0.94 eV, which makes the least direct gap 5.86 eV, as in HSE06. The band gap in HSE06 is 5.74 eV, and without phonons nothing is absorbed between the two.", "The transition across r²SCAN's least direct gap, at Γ, is allowed: its Kane energy 2|p|²/m is 4.8 eV, as a mean over polarisations (7.1 across c and 0.00 along c). That is summed over the 2 transitions within about 0.03 eV of the lowest. Another strong transition lies only 0.08 eV higher, and isn't counted.", "Some polarisation reaches 1 per μm at 5.87 eV, and at 5.96 eV all of them do, a spread of 0.09 eV. By axis, it is first reached at 5.87 eV across c and 5.96 eV along c.", "Up to 13 eV, the mean ε₂, smoothed, has peaks of 5.1 at 8.3 eV and 3.5 at 12.1 eV.", "The onsets share the error of HSE06's gap. In our tests on crystals other than halides to which it gave 4 to 6 eV, HSE06 missed 14 measured band gaps by 0.4 eV on average, nearly always too narrow, and 28 edges of absorption by as much, either way."]}, "run_times": {"this_property": ["HSE06 single point with band energies (18 atoms, 3×3×3 k-mesh, bands at 1 k-point): 44 s on 16 vCPUs (Intel Xeon).", "r²SCAN single point with independent-particle optics, 2 runs (18 atoms, 75 k-points): 12 s (1 k-point for the optics, 66 empty bands) and 3.3 min (88 empty bands) on 4 vCPUs (AMD EPYC).", "Together these used 26 vCPU-minutes."]}}